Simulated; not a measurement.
{"formula": "HfRhZn2", "space_group": "Pmmn", "property": "optical response and colour of a metal", "method": {"name": "r²SCAN", "program": "dft", "known_error": "In our tests on 21 metals, its reflectance near 633 nm missed the measured one by 4 percentage points in the median, but by 19 to 28 in copper, TiN and AuAl₂, and in an earlier test by 38 in VN."}, "notes": ["The spectrum is that of independent particles, without local fields or spin–orbit coupling. The free electrons' damping isn't calculated, but taken as 0.1 eV. The transitions between bands are smeared by 0.1 eV, and their lifetimes, which would smooth peaks and dips, are left out.", "A reflectance is a flat surface's at normal incidence, and the colour is that of its mirror reflection in daylight. They and ε are means over polarisations. The film is free-standing and has that mean ε, and the sunlight is AM1.5G. The sphere is far smaller than the wavelength, and a value for a range is a mean over photon energy.", "The lowest plasmon is taken as the first energy at which ε₁ rises through zero with an ε₂ under 2, or under 5 if that zero is sharp. The strongest peak of energy loss can lie far higher. Over 8 eV ε₁ often grazes zero, so the plasmon can be many eV wide, and another zero could have counted. Its energy hasn't been tested against measurement."], "structure": {"origin_choice": 2, "cell": {"a": 4.509, "b": 5.666, "c": 4.815}, "sites": [["Hf", "2a", 0.25, 0.25, 0.1293], ["Rh", "2b", 0.25, 0.75, 0.1759], ["Zn", "4e", 0.25, 0.5105, 0.6466]], "relaxed_in": "r²SCAN", "starting_structure": "a calculated one from the Alexandria database"}, "values": {"unscreened_plasma_energy_of_free_electrons_eV": 4.24, "least_unscreened_plasma_energy_over_polarisations_eV": 3.67, "polarisation_of_plasmon_and_onset": "along b", "lowest_plasmon_eV": 15.71, "interband_onset_eV": null, "reflectance_percent": {"450 nm": 53, "550 nm": 53, "633 nm": 52, "650 nm": 52}, "permittivity_at_633_nm": {"ε1": 5.1, "ε2": 22}, "interband_ε2": {"0.5 eV": 18, "0.75 eV": 12, "1 eV": 15, "1.25 eV": 19, "1.5 eV": 29, "2 eV": 22, "3 eV": 14, "5 eV": 13}, "colour_CIELAB": {"L*": 78, "a*": -2, "b*": 0, "C*": 2}, "sunlight_absorbed_by_an_opaque_piece_percent": 46, "daylight_through_a_10_nm_film_percent": 20, "width_of_hyperbolic_range_eV": 0.0, "absorption_of_a_small_sphere_in_water_um2_per_um3": {"400 to 700 nm": 12, "700 to 1350 nm": 4.3}, "mean_interband_ε2_from_800_to_2500_nm": 18}, "ground_state": {"method": "r²SCAN", "program": "dft", "energy_above_hull_meV_per_atom": 46, "magnetic_order": "none"}, "notes_on_the_results": {"notes": ["The free electrons' plasma energy is 4.24 eV (4.3 along a, 4.7 along b and 3.7 along c). The plasmon is given for light polarised along b, where the crystal conducts best. That polarisation's ε₁ first rises through zero at 0.89 eV, but with an ε₂ of 19 that is too damped to count as a plasmon. The lowest zero that is sharp, or has little loss, is the plasmon at 15.71 eV.", "Up to 8 eV, the mean ε₂ of the transitions between bands has a local peak of 29 at 1.6 eV. For light polarised along b, the ε₂ of the transitions between bands is already over 1 at 0.3 eV, the lowest energy that is looked at, so no onset is given. A clear window, in which it stays under 1 just above the plasmon, is looked for only where the plasmon lies under 5 eV.", "At 633 nm, by axis, ε is 11 + 14i along a, −0.47 + 18i along b and 5.2 + 34i along c. Depending on the polarisation, it reflects 42% along a, 53% along b and 60% along c, a contrast of 18 points.", "The absorption of a small sphere of it in water has no strong, clear peak between 0.5 and 5 eV, but rises to 41 μm² per μm³ by 5 eV. The sphere's plasmon needs ε₁ near −3.5 and a small ε₂.", "From 2.16 eV to 3.50 eV, ε₁ is negative for one polarisation and positive for another, and that is the widest of several such stretches. But to count as hyperbolic it has to be larger in size than ε₂ in both, and no such range is 0.05 eV wide. Within that stretch it comes nearest at 2.92 eV, where ε is 7.6 + 17i along a, −5.6 + 13i along b and −3.2 + 16i along c."]}, "run_times": {"this_property": ["r²SCAN single point with independent-particle optics (8 atoms, 490 k-points, 245-point k-mesh for the optics, 126 bands, k·p interpolation between the k-points): 94 s on 4 vCPUs (AMD EPYC)."]}}